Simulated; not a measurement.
{"material": "P2₁/m MoTe₂(001) on P6₄22 TaSi₂(10-10)", "family": "joints between two conductors", "design": {"substrate": "TaSi2", "film": "MoTe2 P2_1/m", "fit": 1}, "method": "One abrupt interface between two stoichiometric slabs in vacuum, at 0 K, with the film strained to the substrate. Indices are on the axes of each space group's standard setting. Each crystal was relaxed beforehand in r²SCAN+rVV10 in VASP. The learned potential PET-MAD ranked its faces and endings, and with D3 chose the arrangement, and but for magnetic metals and some other magnets set the film's thinning and inner displacements and each slab's far face, which DFT holds as they are. r²SCAN+rVV10 in our DFT code (PAW, 480 eV, dipole correction) relaxed up to 6 Å on each side of the interface, and the same atoms of each slab alone, for up to three pairs of endings. The values are those of the pair with the highest work of separation less the cost of its two cuts, which is the potential's less what the bare slabs gain in DFT.", "check_against_measurements": {"summary": "The works were compared with published values for 30 pairs. The 6 pairs of solid elements, whose values rest on estimated surface energies, were 0.27 J/m² off (root mean square), but the 24 of a metal on a carbide, nitride or boride, mostly measured as liquid drops and then raised by 28% (the median by which the solid metals' calculated surface energies exceed their liquids' measured surface tensions), were 1.3 J/m² too high on average, and their differences hardly beat predicting none (1.15 against 1.26 J/m²). The work functions of 41 faces, nearly all of elements, were 0.31 eV off, and 0.11 eV too low on average. Works between other compounds, and the distance, are unchecked. About a fifth of the library was added after this comparison: most of its magnets, ordered alloys and semimetals, every crystal of over 24 atoms, and those with Pr, Nd or a noble gas.", "properties": {"work of separation": {"bar": "missed, with an error in a change of 1.18 J/m², against a bar of 0.45 and 1.44 for predicting no change", "least_change_taken_as_resolved": "1.45 J/m²"}, "contact potential": {"bar": "missed, with an error in a change of 0.41 eV, against a bar of 0.30 and 0.82 for predicting no change", "least_change_taken_as_resolved": "0.45 eV"}}}, "warnings": ["Nothing tests how far the two crystals would react in time, or whether this interface could be grown. Other faces, endings or oxygen contents can give very different values."], "caution": "Some of these results are doubtful; see the notes after them.", "substrate": {"formula": "TaSi2", "space_group": "P6_422", "lattice_lengths_A": [4.767, 4.767, 6.553], "face": "(10-10)", "cells_in_the_ending": 1, "outer_planes_before_relaxing": "Ta, Si₂ at 0.7 Å, Si at 1.3 Å, Ta₂ at 2.1 Å", "on_the_relaxed_bare_face": "each element's outermost atom lies at a depth of 0.0 Å for Ta and 0.3 Å for Si", "bare_work_function_eV": 3.84}, "film": {"formula": "MoTe2", "space_group": "P2_1/m", "lattice_lengths_A": [6.331, 3.497, 14.167], "face": "(001)", "cells_in_the_ending": 1, "outer_planes_before_relaxing": "Te, Te at 0.6 Å, Mo₂ at 2.1 Å", "on_the_relaxed_bare_face": "each element's outermost atom lies at a depth of 0.0 Å for Te and 1.9 Å for Mo", "note": "The lattice lengths are the unstrained crystal's, and the bare levels the strained film's.", "bare_work_function_eV": 4.71}, "fit": "4 cells of MoTe₂(001) on 3 of TaSi₂(10-10), with [100] along [0001], in 93.7 Å² and 129 atoms; the film is strained by +3.5% and +2.2% in the plane and −3.7% along its normal", "values": {"work_of_separation_J_per_m2": 1.37, "shortest_distance_across_A": 2.68, "contact_potential_eV": 0.87}, "standard_errors": {"contact_potential_eV": 0.02}, "definitions": {"work_of_separation_J_per_m2": "The energy to part the interface into two relaxed slabs, with the film still strained.", "shortest_distance_across_A": "The shortest distance between an atom of the substrate and one of the film.", "contact_potential_eV": "The film's work function less the substrate's, on the bare faces that join.", "standard_errors": "Rough allowances for tied endings, a field in a slab, charge in r²SCAN's bands or a semimetal's gap on the k-mesh. They aren't statistical, and leave out the method's own error."}, "search": ["the learned potential PET-MAD, with D3's dispersion, relaxed 32 placings of 4 pairs of endings, and has a work of separation of 1.57 J/m² for this one", "TaSi₂ ends, before relaxing and in one cell of its face, in Ta, Si₂ at 0.7 Å, Si at 1.3 Å, Ta₂ at 2.1 Å", "MoTe₂ ends, before relaxing and in one cell of its face, in Te, Te at 0.6 Å, Mo₂ at 2.1 Å"], "other_endings": ["in the same DFT with MoTe₂ ending in another arrangement of the same planes, which ranks 0.01 J/m² behind: contact potential +0.90 eV and work of separation 1.36 J/m², with a bare work function of 4.75 eV for MoTe₂ and Te–Si nearest across (its joined cell's furthest atom, of Te, moved 0.46 Å)", "in the same DFT with TaSi₂ ending in Si₂, Si at 0.7 Å, Ta₂ at 1.4 Å, Si at 2.2 Å and MoTe₂ ending in another arrangement of the same planes, which ranks 0.56 J/m² behind: contact potential +0.26 eV and work of separation 0.81 J/m², with a bare work function of 4.49 eV for TaSi₂, a bare work function of 4.75 eV for MoTe₂ and Te–Si nearest across (its joined cell's furthest atom, of Te, moved 0.93 Å)", "another pair of endings ties with the first, in this ranking or in the potential's alone, so its values could have come first"], "bonding": "shortest distance across 2.68 Å (Te–Si, the film's atom first); contacts within 1.17 times their covalent radii and 0.7 Å of both atoms' shortest: Te–Si 2.1 per nm² at 2.68–2.84 Å, Te–Ta 8.5 per nm² at 2.79–3.36 Å", "structure": {"cell_A": [[0.0, 6.553, 0.0], [-14.302, 0.0, 0.0], [0.0, 0.0, 38.4]], "symbols": "Si Si Si Ta Ta Si Si Si Ta Si Si Si Ta Ta Si Si Si Ta Si Si Si Ta Ta Si Si Si Ta Si Si Si Ta Ta Si Si Si Ta Si Si Si Ta Ta Si Si Si Ta Si Si Si Ta Ta Si Si Si Ta Si Si Si Ta Ta Si Si Si Ta Si Si Si Ta Ta Si Si Si Ta Si Si Si Ta Ta Si Si Si Ta Te Te Mo Mo Te Te Te Te Mo Mo Te Te Te Te Mo Mo Te Te Te Te Mo Mo Te Te Te Te Mo Mo Te Te Te Te Mo Mo Te Te Te Te Mo Mo Te Te Te Te Mo Mo Te Te", "substrate_atoms": 81, "positions_from_the_learned_potential_A": [[-6.13, 6.34, 7.3], [-8.16, 2.4, 7.29], [-4.77, 4.37, 7.72], [-8.4, 0.01, 8.45], [-5.9, 2.18, 8.45], [-7.15, 4.37, 9.07], [-8.26, 2.17, 9.88], [-6.04, 0.02, 9.88], [-9.54, 4.37, 10.5], [-8.3, 6.53, 11.15], [-6.01, 2.2, 11.15], [-7.15, 4.37, 11.77], [-5.96, 0.0, 12.53], [-8.34, 2.18, 12.53], [-9.53, 4.37, 13.27], [-5.89, 2.19, 13.93], [-8.39, 6.55, 13.92], [-7.15, 4.36, 14.57], [-5.91, 0.01, 15.22], [-8.39, 2.18, 15.24], [-4.76, 4.37, 15.86], [-8.33, 6.52, 16.59], [-5.97, 2.22, 16.61], [-7.18, 4.34, 17.59], [-8.44, 2.14, 17.92], [-5.97, 6.53, 17.87], [-9.61, 4.26, 18.66], [-1.36, 6.34, 7.3], [-3.39, 2.4, 7.29], [-0.0, 4.37, 7.72], [-3.64, 0.01, 8.45], [-1.13, 2.18, 8.45], [-2.38, 4.37, 9.07], [-3.49, 2.17, 9.88], [-1.27, 0.02, 9.88], [-4.77, 4.37, 10.5], [-3.53, 6.53, 11.15], [-1.24, 2.2, 11.15], [-2.39, 4.37, 11.77], [-1.19, 0.0, 12.53], [-3.58, 2.18, 12.53], [-4.77, 4.37, 13.27], [-1.14, 2.18, 13.93], [-3.64, 6.55, 13.93], [-2.38, 4.37, 14.56], [-1.14, 6.55, 15.21], [-3.63, 2.19, 15.23], [-0.01, 4.36, 15.89], [-3.56, 6.53, 16.59], [-1.22, 2.17, 16.59], [-2.34, 4.33, 17.5], [-3.62, 2.22, 17.92], [-1.12, 6.49, 17.85], [-4.71, 4.4, 18.54], [-10.9, 6.34, 7.3], [-12.93, 2.4, 7.29], [-9.54, 4.37, 7.72], [-13.17, 0.01, 8.45], [-10.66, 2.18, 8.45], [-11.92, 4.37, 9.07], [-13.03, 2.17, 9.88], [-10.8, 0.02, 9.88], [-0.0, 4.37, 10.5], [-13.06, 6.53, 11.15], [-10.77, 2.2, 11.15], [-11.92, 4.37, 11.77], [-10.73, 0.0, 12.53], [-13.11, 2.18, 12.53], [-0.0, 4.36, 13.27], [-10.66, 2.2, 13.92], [-13.17, 6.55, 13.91], [-11.92, 4.36, 14.57], [-10.66, 0.01, 15.16], [-13.17, 2.19, 15.23], [-9.52, 4.35, 15.87], [-13.08, 6.54, 16.56], [-10.76, 2.2, 16.59], [-11.96, 4.33, 17.47], [-13.25, 2.17, 17.92], [-10.69, 6.42, 17.69], [-14.24, 4.37, 18.7], [-3.11, 2.87, 31.11], [-1.33, 6.12, 30.53], [-1.32, 3.57, 29.2], [-3.12, 1.18, 29.02], [-3.12, 5.18, 27.73], [-1.32, 1.86, 27.11], [-1.26, 5.69, 24.18], [-3.08, 2.53, 23.9], [-3.28, 5.07, 22.47], [-1.58, 0.91, 22.23], [-1.39, 3.53, 21.0], [-3.26, 0.13, 20.25], [-6.69, 2.87, 31.11], [-4.9, 6.12, 30.53], [-4.9, 3.57, 29.2], [-6.69, 1.18, 29.02], [-6.7, 5.18, 27.73], [-4.9, 1.86, 27.11], [-4.89, 5.79, 24.49], [-6.69, 2.42, 23.79], [-6.51, 5.06, 22.52], [-4.69, 0.92, 22.38], [-4.92, 3.37, 21.08], [-6.67, 0.34, 20.62], [-10.26, 2.87, 31.11], [-8.48, 6.12, 30.53], [-8.48, 3.57, 29.2], [-10.27, 1.18, 29.02], [-10.27, 5.18, 27.73], [-8.48, 1.86, 27.11], [-8.55, 5.7, 24.26], [-10.37, 2.54, 23.84], [-10.5, 5.07, 22.38], [-8.7, 0.97, 22.34], [-8.46, 3.57, 21.17], [-10.18, 0.2, 20.27], [-13.84, 2.87, 31.11], [-12.05, 6.12, 30.53], [-12.05, 3.57, 29.2], [-13.84, 1.18, 29.02], [-13.85, 5.18, 27.73], [-12.05, 1.86, 27.11], [-12.12, 5.81, 24.33], [-13.82, 2.41, 23.56], [-13.65, 5.01, 22.29], [-11.86, 0.93, 22.21], [-11.97, 3.45, 20.64], [-13.89, 0.33, 20.41]], "relaxed_positions_A": [[-6.13, 6.34, 7.3], [-8.16, 2.4, 7.29], [-4.77, 4.37, 7.72], [-8.4, 0.01, 8.45], [-5.9, 2.18, 8.45], [-7.15, 4.37, 9.07], [-8.26, 2.17, 9.88], [-6.04, 0.02, 9.88], [-9.54, 4.37, 10.5], [-8.3, 6.53, 11.15], [-6.01, 2.2, 11.15], [-7.15, 4.37, 11.77], [-5.96, 0.0, 12.53], [-8.34, 2.18, 12.53], [-9.53, 4.37, 13.29], [-5.91, 2.19, 13.96], [-8.39, 6.55, 13.96], [-7.15, 4.36, 14.63], [-5.88, -0.01, 15.24], [-8.41, 2.19, 15.28], [-4.76, 4.37, 15.89], [-8.29, 6.53, 16.65], [-5.98, 2.2, 16.65], [-7.16, 4.35, 17.63], [-8.51, 2.17, 17.96], [-5.86, 6.49, 17.91], [-9.59, 4.29, 18.72], [-1.36, 6.34, 7.3], [-3.39, 2.4, 7.29], [-0.0, 4.37, 7.72], [-3.64, 0.01, 8.45], [-1.13, 2.18, 8.45], [-2.38, 4.37, 9.07], [-3.49, 2.17, 9.88], [-1.27, 0.02, 9.88], [-4.77, 4.37, 10.5], [-3.53, 6.53, 11.15], [-1.24, 2.2, 11.15], [-2.39, 4.37, 11.77], [-1.19, 0.0, 12.53], [-3.58, 2.18, 12.53], [-4.77, 4.37, 13.28], [-1.14, 2.18, 13.96], [-3.63, 6.56, 13.96], [-2.38, 4.37, 14.61], [-1.11, 6.53, 15.26], [-3.64, 2.2, 15.27], [-0.01, 4.37, 15.93], [-3.54, 6.54, 16.61], [-1.23, 2.16, 16.66], [-2.34, 4.36, 17.55], [-3.66, 2.22, 18.0], [-1.12, 6.48, 17.97], [-4.72, 4.36, 18.62], [-10.9, 6.34, 7.3], [-12.93, 2.4, 7.29], [-9.54, 4.37, 7.72], [-13.17, 0.01, 8.45], [-10.66, 2.18, 8.45], [-11.92, 4.37, 9.07], [-13.03, 2.17, 9.88], [-10.8, 0.02, 9.88], [-0.0, 4.37, 10.5], [-13.06, 6.53, 11.15], [-10.77, 2.2, 11.15], [-11.92, 4.37, 11.77], [-10.73, 0.0, 12.53], [-13.11, 2.18, 12.53], [-0.0, 4.36, 13.29], [-10.68, 2.19, 13.94], [-13.16, 6.55, 13.95], [-11.92, 4.36, 14.63], [-10.64, -0.02, 15.21], [-13.2, 2.2, 15.26], [-9.53, 4.34, 15.92], [-13.06, 6.54, 16.61], [-10.82, 2.18, 16.63], [-11.94, 4.35, 17.54], [-13.25, 2.23, 18.0], [-10.63, 6.42, 17.79], [-14.24, 4.42, 18.75], [-2.9, 2.84, 31.26], [-1.11, 6.08, 30.68], [-1.11, 3.53, 29.35], [-2.9, 1.14, 29.18], [-2.9, 5.14, 27.89], [-1.11, 1.83, 27.27], [-1.04, 5.68, 24.43], [-2.86, 2.46, 24.02], [-2.91, 5.04, 22.61], [-1.35, 0.84, 22.39], [-1.22, 3.4, 21.06], [-2.99, 0.07, 20.41], [-6.47, 2.84, 31.26], [-4.69, 6.08, 30.68], [-4.68, 3.53, 29.35], [-6.47, 1.14, 29.18], [-6.48, 5.14, 27.89], [-4.68, 1.83, 27.27], [-4.66, 5.68, 24.58], [-6.49, 2.37, 23.91], [-6.42, 5.02, 22.65], [-4.51, 0.83, 22.49], [-4.67, 3.37, 21.23], [-6.41, 0.24, 20.68], [-10.05, 2.84, 31.26], [-8.26, 6.08, 30.68], [-8.26, 3.53, 29.35], [-10.05, 1.14, 29.18], [-10.06, 5.14, 27.89], [-8.26, 1.83, 27.27], [-8.32, 5.7, 24.46], [-10.11, 2.52, 23.89], [-10.06, 5.08, 22.49], [-8.44, 0.91, 22.44], [-8.23, 3.46, 21.11], [-9.98, 0.21, 20.37], [-13.62, 2.84, 31.26], [-11.84, 6.08, 30.68], [-11.84, 3.53, 29.35], [-13.63, 1.14, 29.18], [-13.63, 5.14, 27.89], [-11.84, 1.83, 27.27], [-11.87, 5.7, 24.36], [-13.61, 2.37, 23.69], [-13.64, 4.98, 22.43], [-11.63, 0.88, 22.32], [-11.77, 3.45, 20.73], [-13.67, 0.3, 20.55]], "largest_force_eV_per_A": 0.077}, "notes_on_the_results": {"warnings": ["MoTe₂ has few states at its Fermi level, which its faces, strain or doping can therefore move, and it's calculated without spin–orbit coupling."]}, "run_times": ["structure search with the learned potential PET-MAD and D3 (129 atoms): 244 s on 16 vCPUs (AMD EPYC).", "r²SCAN+rVV10 relaxation of a slab in our DFT code, 7 runs (48 to 129 atoms): 169 to 2,272 s each on 16 vCPUs (Intel Xeon).", "r²SCAN+rVV10 single point of a slab in our DFT code, 3 runs (129 atoms): 263 to 467 s each on 60 vCPUs (AMD EPYC, Intel Xeon).", "r²SCAN+rVV10 single point of a slab in our DFT code, 4 runs (48 to 81 atoms): 119 to 374 s each on 16 vCPUs (Intel Xeon)."]}